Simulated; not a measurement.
{"formula": "Tl3Ce2VSe6", "space_group": "C2/m", "property": "Bader charges", "method": {"name": "r²SCAN+rVV10, with Bader's analysis of the density", "program": "our DFT code", "known_error": "In our tests on over 100 crystals, our DFT code's and VASP's mean charges of an element differed by 0.01 e in the median, and by about 0.3 e at most, in perchlorates, where our DFT code's match a calculation with all the electrons."}, "notes": ["A Bader charge is not an oxidation state: in a salt it's usually smaller, and in an alloy it also counts how the atoms share the space.", "Our own script averages the atoms' charges, and gives any maximum of the density on a bond between two like atoms of a non-metal or metalloid to those atoms.", "Electrons between the atoms, as in an electride, count as an atom's unless the density has a maximum there.", "The values leave out spin–orbit coupling.", "The remaining notes are on the crystal's structure and ground state.", "r²SCAN leaves the 4f electron of trivalent Ce at the Fermi level, which can make an insulator a metal. A partly filled 4f shell has several states in r²SCAN, and a calculation can end in one that is up to 0.1 eV per atom above the lowest.", "Without a U, r²SCAN+rVV10 can turn an insulating sulfide or selenide with moments into a metal, as r²SCAN did GaV₄S₈ in our tests, though most such metals had no gap in HSE06 either.", "r²SCAN+rVV10 can give a metal moments that are too large, or that the real one lacks, and can choose the wrong order."], "caution": "The crystal's structure or ground state is in some doubt; see the notes after the results.", "structure": {"cell": {"a": 7.159, "b": 12.324, "c": 8.027, "beta": 107.52}, "sites": [["Tl", "2a", 0, 0, 0], ["Tl", "4g", 0, 0.3259, 0], ["Ce", "4h", 0, 0.1656, 0.5], ["V", "2d", 0, 0.5, 0.5], ["Se", "4i", 0.2597, 0, 0.7122], ["Se", "8j", 0.2206, 0.3469, 0.7006]], "relaxed_in": "r²SCAN+rVV10", "starting_structure": "a calculated one from the Alexandria database"}, "values": {"mean_charges_e": {"Tl": 0.55, "Ce": 1.8, "V": 1.34, "Se": -1.1}, "mean_basin_volumes_Å3": {"Tl": 30.4, "Ce": 20.6, "V": 12.3, "Se": 32.1}}, "ground_state": {"method": "r²SCAN+rVV10", "program": "our DFT code", "energy_above_hull_meV_per_atom": 48, "magnetic_order": "ferrimagnetic", "kind_of_order_is_decided_in_this_method": false}, "notes_on_the_results": {"notes": ["The remaining notes are on the crystal's structure and ground state.", "The magnetic order is undecided, since most of the net moment is that of V spins, alone or in chains or layers, on which the other spins' couplings largely cancel, and no order was obtained that differs only in that these alternate.", "The ground state's Fermi level lies about 0.1 eV below a gap of about 0.7 eV, with 1 hole between them for every 12 atoms."]}, "run_times": {"this_property": ["Our DFT code, r²SCAN+rVV10 single point with Bader charges (12 atoms, 288 k-points, spin-polarised): 7.2 min on 16 vCPUs (Intel Xeon)."]}}